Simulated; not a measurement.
{"formula": "Fe6GeSi", "space_group": "P4/mmm", "property": "magnetocrystalline anisotropy and orbital moments", "method": {"name": "r²SCAN with spin–orbit coupling, in the projected form, by second variation, summed by tetrahedra, without the spins' canting", "program": "dft", "known_error": "On 20 ferromagnetic metals in our tests, given their measured structures and orders, it had the measured easy direction for 16 and the anisotropy constant within a factor of two for 10, but another order can reverse its sign. r²SCAN has no unique form for spins that can tilt. On 60 random magnets with small cells, in the DFT code but with smearing, older PAW data and coarser k-meshes, the spin–orbit part in its multicollinear form, which we trust less, differed from the projected form's by a median of 21%, and had the other sign for 6."}, "notes": ["The anisotropy is for 0 K, and includes the dipolar energy. We haven't tested the orbital moments against measurements.", "An element's sites are numbered as they come in the structure.", "The remaining notes are on the crystal's structure and ground state.", "r²SCAN puts the magnetic metals Cr, Fe and Co too low in energy beside many of their compounds, so one that has been made can seem unstable, most of all where that element is among its competing phases.", "r²SCAN can give a metal moments that are too large, or that the real one lacks, and can choose the wrong order."], "caution": "Some of these results are doubtful; see the notes after them.", "structure": {"cell": {"a": 3.635, "c": 7.249}, "sites": [["Fe", "1a", 0, 0, 0], ["Fe", "1b", 0, 0, 0.5], ["Fe", "4i", 0, 0.5, 0.255], ["Ge", "1c", 0.5, 0.5, 0], ["Si", "1d", 0.5, 0.5, 0.5]], "relaxed_in": "r²SCAN", "starting_structure": "a guess, made by putting other elements into another crystal's structure, and relaxing or resizing it with learned potentials"}, "values": {"anisotropy_constant_MJ_per_m3": 0.0097, "anisotropy_energy_meV_per_magnetic_atom": 0.001, "easy_axis": "c", "direction_is_clear_of_the_k_point_error": false, "spin_magnetisation_T": 1.88, "orbital_moments_μB": {"spins along c": {"Fe1": 0.052, "Fe2": 0.047, "Fe3": 0.056, "Si": -0.003}, "spins along a": {"Fe1": 0.058, "Fe2": 0.054, "Fe3": 0.053, "Si": -0.003}}}, "ground_state": {"method": "r²SCAN", "program": "dft", "energy_above_hull_meV_per_atom": 8, "magnetic_order": "ferromagnetic"}, "notes_on_the_results": {"notes": ["Spin–orbit coupling is added to the collinear state by second variation. In r²SCAN the spin moments within atomic spheres are Fe1 2.73, Fe2 2.68, Fe3 2.70, Ge −0.13, Si −0.15 μB.", "The easy axis comes out as c. Spins at right angles to it, along a, cost 0.0010 meV per magnetic atom more, so K = 0.0097 MJ/m³, to within about 0.0225 from the k-points and how they are summed. K is too near its error, so which direction is easier isn't settled.", "In meV per magnetic atom, the energy along a less that along c is made of +0.0032 from spin–orbit coupling in second variation with smearing, −0.0023 from removing the smearing and +0.0001 from the dipolar fields between the atoms (without a sample's shape). Half the change in each element's spin–orbit energy is Fe +0.0019, Ge +0.0016, Si −0.0003. That splits what two elements cause together equally between them, and would add up to the first part if second order were exact. The shares leave out what removing the smearing adds, so they are at best a rough guide to which element causes the anisotropy.", "Orbital moments are means over a site's atoms, projected on orthogonalised (Löwdin) atomic orbitals, in second variation, and positive where parallel to the atom's spin.", "The anisotropy field 2|K|/M would be 0.0130 T and the hardness 0.06, but no field, magnetic hardness or energy product is given as a value, since K's sign isn't settled.", "The dipolar part is summed over the spin density of the run without spin–orbit coupling. It leaves out each atom's field on itself, taking an atom to be all the points that lie nearest to it.", "In its projected form, r²SCAN sees the spin density only along the direction that is being tested, so a tilt of the spins away from that direction has no exchange field. Symmetry lets the spins cant when they lie along some of these directions. The projected form leaves out the energy of that canting, which can exceed the whole anisotropy, and reverse its sign.", "The finest k-mesh has 3,456 points. The directions' energies are summed on it by tetrahedra, which have no smearing but converge more slowly with the k-mesh. The density, the spin and orbital moments and the elements' shares have a Gaussian smearing of 0.1 eV. The PAW data and the cutoff, of 561 eV, are the defaults of the DFT code."]}, "run_times": {"this_property": ["r²SCAN single point (8 atoms, 432 k-points, spin-polarised): 31 s on 4 vCPUs (Intel Xeon).", "NumPy and SciPy, dipolar sum over the spin density: 7 s on 4 vCPUs (Intel Xeon).", "r²SCAN single point with force-theorem magnetic anisotropy, continued from the converged state (8 atoms, 432 k-points, 3,456-point k-mesh for the non-self-consistent bands, spin-polarised): 6.5 min on 4 vCPUs (Intel Xeon).", "Together these used 28 vCPU-minutes."]}}